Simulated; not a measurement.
{"material": "P6₃/mmc Ti(10-10) on I-42m V₃S(100)", "family": "joints between two conductors", "design": {"substrate": "V3S", "film": "Ti", "fit": 1}, "method": "One abrupt interface between two stoichiometric slabs in vacuum, at 0 K, with the film strained to the substrate. Indices are on the axes of each space group's standard setting. Each crystal was relaxed beforehand in r²SCAN+rVV10 in VASP. The learned potential PET-MAD ranked its faces and endings, and with D3 chose the arrangement, and but for magnetic metals and some other magnets set the film's thinning and inner displacements and each slab's far face, which DFT holds as they are. r²SCAN+rVV10 in our DFT code (PAW, 480 eV, dipole correction) relaxed up to 6 Å on each side of the interface, and the same atoms of each slab alone, for up to three pairs of endings. The values are those of the pair with the highest work of separation less the cost of its two cuts, which is the potential's less what the bare slabs gain in DFT.", "check_against_measurements": {"summary": "The works were compared with published values for 30 pairs. The 6 pairs of solid elements, whose values rest on estimated surface energies, were 0.27 J/m² off (root mean square), but the 24 of a metal on a carbide, nitride or boride, mostly measured as liquid drops and then raised by 28% (the median by which the solid metals' calculated surface energies exceed their liquids' measured surface tensions), were 1.3 J/m² too high on average, and their differences hardly beat predicting none (1.15 against 1.26 J/m²). The work functions of 41 faces, nearly all of elements, were 0.31 eV off, and 0.11 eV too low on average. Works between other compounds, and the distance, are unchecked. About a fifth of the library was added after this comparison: most of its magnets, ordered alloys and semimetals, every crystal of over 24 atoms, and those with Pr, Nd or a noble gas.", "properties": {"work of separation": {"bar": "missed, with an error in a change of 1.18 J/m², against a bar of 0.45 and 1.44 for predicting no change", "least_change_taken_as_resolved": "1.45 J/m²"}, "contact potential": {"bar": "missed, with an error in a change of 0.41 eV, against a bar of 0.30 and 0.82 for predicting no change", "least_change_taken_as_resolved": "0.45 eV"}}}, "warnings": ["Nothing tests how far the two crystals would react in time, or whether this interface could be grown. Other faces, endings or oxygen contents can give very different values."], "substrate": {"formula": "V3S", "space_group": "I-42m", "lattice_lengths_A": [9.382, 9.382, 4.521], "face": "(100)", "cells_in_the_ending": 1, "outer_planes_before_relaxing": "V₂, V₂S₂ at 0.9 Å, V₂ at 1.7 Å, V at 2.2 Å", "on_the_relaxed_bare_face": "each element's outermost atom lies at a depth of 0.0 Å for V and 0.5 Å for S", "bare_work_function_eV": 3.59}, "film": {"formula": "Ti", "space_group": "P6_3/mmc", "lattice_lengths_A": [2.93, 2.93, 4.638], "face": "(10-10)", "cells_in_the_ending": 1, "outer_planes_before_relaxing": "Ti, Ti at 0.8 Å, Ti at 2.5 Å", "note": "The lattice lengths are the unstrained crystal's, and the bare levels the strained film's.", "bare_work_function_eV": 4.03}, "fit": "6 cells of Ti(10-10) on 2 of V₃S(100), with [1-210] along [001], in 84.8 Å² and 156 atoms; the film is strained by +2.9% and +1.2% in the plane and −1.8% along its normal", "values": {"work_of_separation_J_per_m2": 4.19, "shortest_distance_across_A": 2.36, "contact_potential_eV": 0.44}, "standard_errors": {"work_of_separation_J_per_m2": 0.02, "contact_potential_eV": 0.12}, "definitions": {"work_of_separation_J_per_m2": "The energy to part the interface into two relaxed slabs, with the film still strained.", "shortest_distance_across_A": "The shortest distance between an atom of the substrate and one of the film.", "contact_potential_eV": "The film's work function less the substrate's, on the bare faces that join.", "standard_errors": "Rough allowances for tied endings, a field in a slab, charge in r²SCAN's bands or a semimetal's gap on the k-mesh. They aren't statistical, and leave out the method's own error."}, "search": ["the learned potential PET-MAD, with D3's dispersion, relaxed 30 placings of 3 pairs of endings, and has a work of separation of 4.70 J/m² for this one", "V₃S ends, before relaxing and in one cell of its face, in V₂, V₂S₂ at 0.9 Å, V₂ at 1.7 Å, V at 2.2 Å", "Ti ends, before relaxing and in one cell of its face, in Ti, Ti at 0.8 Å, Ti at 2.5 Å"], "other_endings": ["in the same DFT with V₃S ending in V₂S, V at 0.7 Å, V₂ at 1.1 Å, V₂S₂ at 2.0 Å, which ranks 0.02 J/m² behind: contact potential +0.20 eV and work of separation 4.24 J/m², with a bare work function of 3.83 eV for V₃S and Ti–S nearest across (its joined cell's furthest atom, of S, moved 1.42 Å; less sure, for a rearranged joined cell)", "in the same DFT with V₃S ending in V, V₂S at 0.6 Å, V₂S at 1.4 Å, V at 2.0 Å, which ranks 0.20 J/m² behind: contact potential +0.25 eV and work of separation 3.97 J/m², with a bare work function of 3.78 eV for V₃S and Ti–S nearest across (its joined cell's furthest atom, of Ti, moved 1.35 Å; less sure, for a rearranged joined cell)", "another pair of endings ties with the first, in this ranking or in the potential's alone, so its values could have come first"], "bonding": "shortest distance across 2.36 Å (Ti–S, the film's atom first); contacts within 1.17 times their covalent radii and 0.7 Å of both atoms' shortest: Ti–S 9.4 per nm² at 2.36–2.62 Å, Ti–V 34.2 per nm² at 2.42–3.19 Å", "structure": {"cell_A": [[9.042, 0.0, 0.0], [0.0, 9.382, 0.0], [0.0, 0.0, 38.4]], "symbols": "V V V S S V V V V V V V S S V V V V V S S V V V V V V V S S V V V V V S S V V V V V V V S S V V V V V S S V V V V V V V S S V V V V V S S V V V V V V V S S V V V V V S S V V V V V V V S S V V Ti Ti Ti Ti Ti Ti Ti Ti Ti Ti Ti Ti Ti Ti Ti Ti Ti Ti Ti Ti Ti Ti Ti Ti Ti Ti Ti Ti Ti Ti Ti Ti Ti Ti Ti Ti Ti Ti Ti Ti Ti Ti Ti Ti Ti Ti Ti Ti Ti Ti Ti Ti Ti Ti Ti Ti Ti Ti Ti Ti", "substrate_atoms": 96, "positions_from_the_learned_potential_A": [[0.0, 0.0, 6.74], [1.12, 2.47, 7.44], [3.4, 6.92, 7.43], [2.26, 9.38, 6.85], [0.0, 4.7, 7.66], [3.4, 1.76, 8.04], [1.12, 7.62, 8.04], [2.27, 4.69, 8.46], [1.12, 0.78, 9.06], [3.4, 8.6, 9.06], [0.04, 6.01, 9.81], [9.0, 3.37, 9.8], [2.3, 6.64, 9.77], [2.22, 2.74, 9.77], [1.07, 8.47, 10.7], [3.45, 0.91, 10.7], [2.26, 4.69, 11.13], [3.36, 7.48, 11.69], [1.16, 1.9, 11.69], [0.0, 4.69, 11.77], [2.26, 0.0, 12.49], [1.09, 6.57, 12.6], [3.43, 2.81, 12.6], [0.0, 0.0, 13.14], [3.34, 5.55, 13.62], [1.19, 3.83, 13.62], [2.26, 1.34, 14.48], [2.26, 8.05, 14.48], [0.0, 1.99, 14.48], [0.0, 7.4, 14.48], [3.35, 3.86, 15.29], [1.17, 5.52, 15.29], [9.01, 0.01, 15.8], [1.08, 2.81, 16.35], [3.44, 6.57, 16.35], [2.26, 0.0, 16.39], [9.02, 4.69, 17.16], [3.43, 1.88, 17.1], [1.09, 7.5, 17.1], [2.26, 4.7, 17.69], [1.03, 0.86, 18.18], [3.47, 8.52, 18.18], [0.0, 6.02, 19.1], [0.04, 3.42, 19.16], [2.3, 6.63, 18.88], [2.21, 2.75, 18.87], [1.21, 8.52, 19.7], [3.3, 0.85, 19.68], [4.52, 0.0, 6.74], [5.64, 2.47, 7.44], [7.92, 6.92, 7.43], [6.78, 9.38, 6.85], [4.52, 4.7, 7.66], [7.92, 1.76, 8.04], [5.64, 7.62, 8.04], [6.79, 4.69, 8.46], [5.65, 0.78, 9.06], [7.92, 8.6, 9.06], [4.56, 6.01, 9.81], [4.48, 3.37, 9.8], [6.82, 6.64, 9.77], [6.74, 2.74, 9.77], [5.59, 8.47, 10.7], [7.97, 0.91, 10.7], [6.78, 4.69, 11.13], [7.88, 7.48, 11.69], [5.69, 1.9, 11.69], [4.52, 4.69, 11.77], [6.78, 0.0, 12.49], [5.61, 6.57, 12.6], [7.95, 2.81, 12.6], [4.52, 0.0, 13.14], [7.86, 5.55, 13.62], [5.71, 3.83, 13.62], [6.78, 1.34, 14.48], [6.78, 8.05, 14.48], [4.52, 1.99, 14.48], [4.52, 7.4, 14.48], [7.85, 3.83, 15.33], [5.72, 5.55, 15.33], [4.55, 9.37, 15.79], [5.66, 2.86, 16.3], [7.9, 6.53, 16.3], [6.78, 9.38, 16.45], [4.56, 4.7, 17.16], [7.83, 1.93, 17.32], [5.73, 7.45, 17.32], [6.78, 4.69, 17.92], [5.65, 0.94, 18.29], [7.9, 8.44, 18.29], [4.47, 5.96, 19.16], [4.51, 3.37, 19.09], [6.73, 6.63, 19.36], [6.83, 2.75, 19.35], [5.55, 8.68, 19.87], [8.0, 0.71, 19.86], [0.76, 0.05, 31.66], [8.3, 2.39, 30.93], [8.3, 0.05, 29.32], [6.79, 2.39, 28.58], [0.78, 0.04, 26.85], [8.31, 2.39, 26.09], [8.29, 0.08, 24.4], [6.67, 2.56, 23.61], [0.84, 0.19, 22.02], [8.25, 2.46, 21.5], [0.76, 4.74, 31.66], [8.3, 7.08, 30.93], [8.3, 4.74, 29.32], [6.79, 7.08, 28.58], [0.78, 4.74, 26.85], [8.31, 7.08, 26.09], [8.38, 4.71, 24.35], [6.92, 6.93, 23.65], [0.45, 4.85, 21.79], [8.21, 7.43, 21.13], [3.77, 0.05, 31.66], [2.27, 2.39, 30.93], [2.27, 0.05, 29.32], [0.77, 2.39, 28.58], [3.79, 0.04, 26.85], [2.28, 2.39, 26.09], [2.26, 0.06, 24.48], [0.84, 2.42, 23.7], [3.67, 9.23, 22.01], [2.12, 2.58, 21.23], [3.77, 4.74, 31.66], [2.27, 7.08, 30.93], [2.27, 4.74, 29.32], [0.77, 7.08, 28.58], [3.79, 4.74, 26.85], [2.28, 7.08, 26.09], [2.27, 4.75, 24.12], [0.77, 7.15, 23.6], [4.07, 4.53, 21.79], [2.42, 6.8, 21.25], [6.79, 0.05, 31.66], [5.28, 2.39, 30.93], [5.29, 0.05, 29.32], [3.78, 2.39, 28.58], [6.8, 0.04, 26.85], [5.3, 2.39, 26.09], [5.29, 0.03, 24.41], [3.79, 2.32, 23.61], [6.75, 0.01, 22.19], [5.34, 1.97, 21.12], [6.79, 4.74, 31.66], [5.28, 7.08, 30.93], [5.29, 4.74, 29.32], [3.78, 7.08, 28.58], [6.8, 4.74, 26.85], [5.3, 7.08, 26.09], [5.19, 4.77, 24.35], [3.71, 7.09, 23.72], [6.78, 4.69, 20.9], [5.31, 6.92, 21.51]], "relaxed_positions_A": [[0.0, 0.0, 6.74], [1.12, 2.47, 7.44], [3.4, 6.92, 7.43], [2.26, 9.38, 6.85], [0.0, 4.7, 7.66], [3.4, 1.76, 8.04], [1.12, 7.62, 8.04], [2.27, 4.69, 8.46], [1.12, 0.78, 9.06], [3.4, 8.6, 9.06], [0.04, 6.01, 9.81], [9.0, 3.37, 9.8], [2.3, 6.64, 9.77], [2.22, 2.74, 9.77], [1.07, 8.47, 10.7], [3.45, 0.91, 10.7], [2.26, 4.69, 11.13], [3.36, 7.48, 11.69], [1.16, 1.9, 11.69], [0.0, 4.69, 11.77], [2.26, 0.0, 12.49], [1.09, 6.57, 12.6], [3.43, 2.81, 12.6], [0.0, 0.0, 13.14], [3.34, 5.55, 13.62], [1.19, 3.83, 13.62], [2.26, 1.34, 14.48], [2.26, 8.05, 14.48], [0.0, 1.99, 14.48], [0.0, 7.4, 14.48], [3.34, 3.86, 15.32], [1.18, 5.52, 15.32], [9.0, 0.0, 15.8], [1.08, 2.82, 16.36], [3.44, 6.56, 16.35], [2.26, 0.0, 16.39], [9.02, 4.67, 17.19], [3.42, 1.88, 17.14], [1.11, 7.5, 17.14], [2.26, 4.69, 17.87], [1.06, 0.85, 18.2], [3.45, 8.53, 18.19], [-0.02, 6.02, 19.11], [0.07, 3.43, 19.21], [2.28, 6.68, 18.96], [2.25, 2.7, 18.95], [1.15, 8.59, 19.74], [3.37, 0.79, 19.74], [4.52, 0.0, 6.74], [5.64, 2.47, 7.44], [7.92, 6.92, 7.43], [6.78, 9.38, 6.85], [4.52, 4.7, 7.66], [7.92, 1.76, 8.04], [5.64, 7.62, 8.04], [6.79, 4.69, 8.46], [5.65, 0.78, 9.06], [7.92, 8.6, 9.06], [4.56, 6.01, 9.81], [4.48, 3.37, 9.8], [6.82, 6.64, 9.77], [6.74, 2.74, 9.77], [5.59, 8.47, 10.7], [7.97, 0.91, 10.7], [6.78, 4.69, 11.13], [7.88, 7.48, 11.69], [5.69, 1.9, 11.69], [4.52, 4.69, 11.77], [6.78, 0.0, 12.49], [5.61, 6.57, 12.6], [7.95, 2.81, 12.6], [4.52, 0.0, 13.14], [7.86, 5.55, 13.62], [5.71, 3.83, 13.62], [6.78, 1.34, 14.48], [6.78, 8.05, 14.48], [4.52, 1.99, 14.48], [4.52, 7.4, 14.48], [7.85, 3.83, 15.34], [5.71, 5.55, 15.34], [4.56, 9.38, 15.8], [5.64, 2.86, 16.34], [7.93, 6.53, 16.34], [6.78, 9.38, 16.47], [4.55, 4.72, 17.2], [7.84, 1.93, 17.36], [5.72, 7.45, 17.36], [6.78, 4.69, 17.95], [5.63, 0.93, 18.3], [7.93, 8.45, 18.3], [4.45, 5.96, 19.22], [4.54, 3.37, 19.11], [6.71, 6.64, 19.42], [6.85, 2.75, 19.41], [5.55, 8.69, 19.92], [8.0, 0.7, 19.92], [0.76, 0.03, 31.8], [8.3, 2.37, 31.07], [8.31, 0.03, 29.46], [6.8, 2.37, 28.72], [0.78, 0.02, 26.99], [8.31, 2.37, 26.23], [8.27, 0.06, 24.51], [6.67, 2.53, 23.7], [0.85, 0.13, 22.15], [8.3, 2.44, 21.57], [0.76, 4.72, 31.8], [8.3, 7.06, 31.07], [8.31, 4.72, 29.46], [6.8, 7.07, 28.72], [0.78, 4.72, 26.99], [8.31, 7.06, 26.23], [8.38, 4.68, 24.47], [6.92, 6.9, 23.7], [0.49, 4.85, 21.89], [8.18, 7.42, 21.19], [3.78, 0.03, 31.8], [2.27, 2.37, 31.07], [2.28, 0.03, 29.46], [0.77, 2.37, 28.72], [3.79, 0.02, 26.99], [2.28, 2.37, 26.23], [2.26, 0.03, 24.59], [0.85, 2.39, 23.8], [3.67, 9.29, 22.16], [2.1, 2.53, 21.3], [3.78, 4.72, 31.8], [2.27, 7.06, 31.07], [2.28, 4.72, 29.46], [0.77, 7.07, 28.72], [3.79, 4.72, 26.99], [2.28, 7.06, 26.23], [2.26, 4.72, 24.31], [0.76, 7.11, 23.77], [4.04, 4.56, 21.9], [2.44, 6.88, 21.31], [6.79, 0.03, 31.8], [5.28, 2.37, 31.07], [5.29, 0.03, 29.46], [3.78, 2.37, 28.72], [6.81, 0.02, 26.99], [5.3, 2.37, 26.23], [5.3, -0.01, 24.51], [3.79, 2.32, 23.78], [6.78, 0.01, 22.28], [5.38, 1.98, 21.19], [6.79, 4.72, 31.8], [5.28, 7.06, 31.07], [5.29, 4.72, 29.46], [3.78, 7.07, 28.72], [6.81, 4.72, 26.99], [5.3, 7.06, 26.23], [5.2, 4.75, 24.47], [3.7, 7.05, 23.81], [6.78, 4.69, 20.99], [5.27, 6.96, 21.58]], "largest_force_eV_per_A": 0.07}, "run_times": ["structure search with the learned potential PET-MAD and D3 (156 atoms): 1,215 s on 16 vCPUs (AMD EPYC).", "r²SCAN+rVV10 relaxation of a slab in our DFT code, 7 runs (60 to 156 atoms): 114 to 1,065 s each on 16 vCPUs (AMD EPYC).", "r²SCAN+rVV10 single point of a slab in our DFT code, 3 runs (156 atoms): 269 to 351 s each on 60 vCPUs (AMD EPYC, Intel Xeon).", "r²SCAN+rVV10 single point of a slab in our DFT code, 4 runs (60 to 96 atoms): 101 to 128 s each on 16 vCPUs (AMD EPYC)."]}